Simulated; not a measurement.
{"formula": "HgNpCl3", "space_group": "P-1", "property": "refractive index and optical absorption", "method": {"name": "r²SCAN+rVV10 by independent particles, moved to HSE06's gap, without excitons, local fields, phonons or spin–orbit coupling", "program": "dft", "known_error": "We have no test on magnets, and in our tests on 54 other crystals with direct gaps over 1.2 eV, it missed the refractive index measured below the gap by 3% on average."}, "notes": ["In a magnet one shift for all transitions is crude, and those within an ion's own shell, which colour many such crystals, are missing. With Np, spin–orbit coupling could lower the edge by anything from almost nothing to about 1.2 eV, and no value from this spectrum is corrected for that. If p, d or f levels of Hg and Np form a band edge, spin–orbit coupling mixes them, which can brighten a weak or forbidden transition, though not one that parity forbids, and can shrink the spread between polarisations. r²SCAN+rVV10 misplaces the f levels of Np, so the transitions from or to them are unreliable.", "Spin–orbit coupling, which is left out, splits a partly filled f shell, and may change the gap and this spectrum markedly.", "The onsets share the error of HSE06's gap. We have no test on such magnets, and in our tests on four magnetic dioxides of actinides HSE06 missed the measured gap by 0.3 eV on average.", "The remaining notes are on the crystal's structure and ground state.", "A partly filled 5f shell has several states in r²SCAN, and a calculation can end in one that is up to 0.1 eV per atom above the lowest, with another gap and another ranking of the magnetic orders.", "The ground state's moments on neptunium are the spins alone, without the orbital moments that spin–orbit coupling brings. The real moments on neptunium, and their order, may be quite different, or they may vanish.", "r²SCAN puts the filled 5f levels of neptunium too high and the empty ones too low, so the real gap may be much wider than r²SCAN's, as it was by 1.5 to 2 eV in our tests of three dioxides.", "With spin–orbit coupling a gap in r²SCAN+rVV10 is usually too narrow, so it needn't be nearer the real one than the gap without.", "r²SCAN+rVV10 can choose the wrong magnetic order, or give one to a crystal that really has none."], "caution": "The crystal's structure or ground state is in some doubt; see the notes after the results.", "values": {"refractive_index_at_long_wavelengths": 2.04, "electronic_permittivity": 4.14, "refractive_index_at_589_nm": 2.12, "refractive_index_at_589_nm_by_polarisation": {"at 41° from b": 2.04, "at 62° from c": 2.12, "at 11° from a": 2.2}, "birefringence_at_long_wavelengths": 0.118, "birefringence_at_589_nm": 0.159, "abbe_number": 13, "onset_of_direct_absorption_at_1_per_μm_eV": 2.95, "onset_above_band_gap_eV": 0.11, "onset_of_direct_absorption_at_10_per_μm_eV": 3.77, "direct_absorption_at_589_nm_per_μm": 0, "efficiency_of_an_ideal_solar_cell_0.5_μm_thick_by_direct_absorption_percent": 4.9}, "structure": {"cell": {"a": 6.952, "b": 7.214, "c": 7.909, "alpha": 86.68, "beta": 124.12, "gamma": 112.12}, "sites": [["Hg", "2i", 0.2435, 0.4814, 0.0115], ["Np", "2i", 0.1497, 0.8113, 0.4644], ["Cl", "2i", 0.2315, 0.4616, 0.4992], ["Cl", "2i", 0.2319, 0.0504, 0.7727], ["Cl", "2i", 0.321, 0.0339, 0.249]], "relaxed_in": "r²SCAN+rVV10", "starting_structure": "a calculated one from the Alexandria database"}, "ground_state": {"method": "r²SCAN+rVV10", "program": "dft", "energy_above_hull_meV_per_atom": 161, "magnetic_order": "antiferromagnetic"}, "notes_on_the_results": {"notes": ["Every transition is moved up by 1.07 eV, which makes the least direct gap 2.92 eV, as in HSE06. The band gap in HSE06 is 2.84 eV, and without phonons nothing is absorbed between the two.", "The transition across r²SCAN+rVV10's least direct gap is forbidden or nearly so: its Kane energy 2|p|²/m is under 0.01 eV. The first transition at that point whose mean Kane energy is 1 eV or more lies 1.43 eV higher.", "Some polarisation reaches 1 per μm at 2.92 eV, and at 3.01 eV all of them do, a spread of 0.09 eV. The first polarisation lies at 26° from b and the last at 50° from a, 87° apart.", "Up to 10 eV, the mean ε₂, smoothed by 0.1 eV, has peaks of 0.73 at 3.1 eV, 3.1 at 4.6 eV, 3.8 at 6.3 eV and 4.1 at 8.0 eV.", "Sunlight (AM1.5G) offers 2.8 mA/cm² above the band gap of 2.84 eV, of which a film 500 nm thick on a mirror, with no reflection at its front, absorbs 2.1 by direct transitions. With only the radiative loss of a perfect absorber with that gap, a film's efficiency would be 4.9%.", "The remaining notes are on the crystal's structure and ground state.", "The crystal's relaxation moved far from the starting structure.", "The crystal's strongest bonds, judged by their lengths, formed layers before its relaxation, and now form a three-dimensional network."]}, "run_times": {"this_property": ["HSE06 single point with band energies, 2 runs (20 atoms, 12 k-points, bands at 7 k-points, spin-polarised): 52 to 60 min each on 16 vCPUs (Intel Xeon).", "PBEsol+U single point, with its SCF unconverged (20 atoms, 6 k-points, spin-polarised): 3.6 min on 4 vCPUs (Intel Xeon).", "PBEsol+U single point, 2 runs (20 atoms, 6 k-points, spin-polarised): 31 s to 9.4 min each on 4 vCPUs (Intel Xeon).", "PBEsol+U search for the lowest filling of the orbitals (20 atoms, 6 k-points, spin-polarised, light settings): 7.7 min on 4 vCPUs (Intel Xeon).", "r²SCAN+rVV10 single point with independent-particle optics, with its SCF unconverged, 4 runs (20 atoms, 72 k-points, spin-polarised): from 8.9 min (1 k-point for the optics, 86 empty bands) to 28 min (153 empty bands) on 16 vCPUs (Intel Xeon), summing to 69 min.", "r²SCAN+rVV10 single point with independent-particle optics, 2 runs (20 atoms, 72 k-points, spin-polarised): 26 min (1 k-point for the optics, 86 empty bands) and 46 min (153 empty bands, k·p interpolation between the k-points) on 32 vCPUs (Intel Xeon).", "Together these used 88 vCPU-hours."]}}